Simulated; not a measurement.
{"material": "amorphous Si₇₄Sr₂₆ oxide", "family": "silicate glasses and oxynitrides", "design": {"base": "Si", "second": "Sr", "second_percent": 26, "third": null, "third_percent": 0, "fourth": null, "fourth_percent": 0, "nitrogen": 0}, "nominal_atomic_percent": {"O": 63.5, "Si": 27.01, "Sr": 9.49}, "method": "One cell of this glass, which learned potentials quenched from the melt and DFT then relaxed. One cell's values scatter about the glass's. Springs kept the hot anions from pairing. So fast a quench leaves more disorder than a real glass has, and the composition may really crystallise or unmix. VASP then calculated the cells in r²SCAN+rVV10 at one k-point, without spin. A cell counts as relaxed if no force is over 0.15 eV/Å. A learned potential proposes how the ions follow a strain or a field, and directions in which it slides are pinned. That can leave one cell's modulus a fifth too high. The moduli are Voigt's averages, an upper bound. Neighbours are counted within 1.32 times the cation's usual distance to its three nearest anions, and their means are over the cations. The mean bond length averages each kind of bond's median. The formation energy is from the elements' crystals and molecules, whose runs had their own cutoff and k-meshes, with no correction. The electrons' responses are plain r²SCAN's. The spectrum is of independent electrons on a finer mesh, with the empty bands raised by HSE06's shift. Tauc's line is fitted where α is 30,000 to 200,000 per cm, and no gap is given where it ends well below the cells' lowest transitions. The index is at 633 nm, from ε∞ in a finite field, with that spectrum's dispersion.", "check_against_measurements": {"summary": "Against measurements on dense films and bulk glasses of oxides and oxynitrides, this method's mean error, and its root-mean-square error in a change, were: density 1% low and 5% (45 cases); Young's modulus 18% low and 21% (29 cases); index 1% high and 3% (34 cases); dielectric constant κ 3% low and 37% (76 cases); Tauc gap 13% low and 23% (31 cases, and 1 with no value). Over amorphous materials of all sorts, they were 1% high and 2% for 50 bond lengths, and 1% high and 13% for 53 coordination numbers. No formation energy or thermal conductivity was compared.", "properties": {"density": {"bar": "met", "least_change_taken_as_resolved": "12%"}, "Young's modulus": {"bar": "missed, with an error in a change of 21% (23% among films), against a bar of 11% and 64% for predicting no change", "least_change_taken_as_resolved": "26%"}, "refractive index": {"bar": "missed, with an error in a change of 4.1% among films, against a bar of 3.5% and 19% for predicting no change", "least_change_taken_as_resolved": "7%"}, "dielectric constant κ": {"bar": "missed, with an error in a change of 37% (45% among films), against a bar of 15% and 90% for predicting no change", "least_change_taken_as_resolved": "57%"}, "Tauc gap": {"bar": "missed, with an error in a change of 23%, against a bar of 9% and 39% for predicting no change", "least_change_taken_as_resolved": "26%"}, "mean bond length": {"bar": "missed, with an error in a change of 2.7% among films, against a bar of 2% and 22% for predicting no change", "least_change_taken_as_resolved": "4%"}, "mean coordination number": {"bar": "missed, with an error in a change of 13% (15% among films), against a bar of 10% and 69% for predicting no change", "least_change_taken_as_resolved": "17%"}}}, "atoms_in_the_cell": {"O": 63, "Si": 27, "Sr": 9}, "density_g_per_cm3": 2.957, "youngs_modulus_gpa": 54.396, "mean_coordination": 4.611, "mean_bond_length_angstrom": 1.975, "formation_energy_ev_per_atom": -3.065, "static_dielectric_constant": 6.338, "refractive_index": 1.563, "tauc_gap_ev": 6.444, "bulk_modulus_gpa": 42.96, "shear_modulus_gpa": 21.101, "electronic_dielectric_constant": 2.411, "hse06_gap_between_levels_at_gamma_ev": 5.437, "failures": [], "structure_from_the_learned_potential": {"cubic_cell_side_angstrom": 11.324, "positions_angstrom": {"O": [[2.69, 11.221, 2.265], [6.434, 3.266, 10.362], [2.467, 7.648, 5.628], [2.775, 11.222, 10.948], [8.745, 9.114, 8.891], [1.877, 10.056, 8.518], [7.06, 10.476, 0.354], [9.352, 0.418, 0.478], [6.848, 3.678, 5.898], [1.906, 2.676, 5.19], [4.104, 0.357, 4.342], [3.857, 1.718, 9.429], [11.196, 5.706, 4.705], [6.199, 1.775, 4.287], [6.284, 10.581, 5.428], [5.342, 3.796, 1.376], [8.611, 1.678, 5.493], [1.616, 7.698, 3.052], [1.054, 5.908, 10.206], [2.944, 5.215, 6.522], [8.74, 6.729, 4.933], [9.498, 5.52, 2.711], [8.046, 9.121, 2.405], [10.267, 8.022, 3.337], [6.282, 5.225, 7.88], [8.792, 5.2, 7.013], [4.62, 7.259, 7.138], [1.455, 2.716, 7.755], [3.502, 2.018, 0.745], [7.835, 4.273, 1.108], [7.108, 1.729, 0.993], [2.522, 6.614, 0.921], [6.867, 6.001, 2.917], [0.003, 0.741, 8.764], [5.942, 7.483, 9.358], [3.183, 3.955, 2.701], [6.039, 10.823, 2.808], [5.941, 1.858, 8.024], [10.788, 3.425, 9.188], [11.2, 8.095, 9.412], [8.756, 9.525, 4.898], [8.012, 3.204, 8.329], [1.781, 10.022, 4.436], [0.115, 7.606, 0.704], [7.981, 3.573, 3.593], [10.013, 7.436, 7.215], [4.568, 6.294, 4.682], [3.198, 4.429, 11.322], [3.797, 9.055, 3.671], [10.782, 9.925, 7.441], [4.84, 10.817, 8.268], [10.758, 1.954, 2.046], [1.238, 0.41, 6.534], [7.69, 1.011, 9.849], [0.762, 4.596, 1.131], [2.262, 9.098, 0.839], [5.772, 8.475, 1.383], [1.451, 2.182, 10.39], [7.265, 7.395, 6.933], [9.668, 6.254, 10.63], [10.099, 10.698, 2.83], [0.443, 11.053, 0.896], [3.655, 1.592, 6.83]], "Si": [[2.889, 1.501, 10.662], [6.658, 3.243, 0.637], [7.468, 4.29, 7.267], [8.728, 6.752, 6.542], [1.983, 10.685, 0.923], [7.816, 0.562, 0.091], [6.005, 6.843, 7.92], [10.058, 6.507, 3.929], [3.721, 3.517, 1.276], [1.832, 5.282, 0.203], [9.345, 9.393, 3.442], [11.091, 6.939, 10.548], [0.739, 10.883, 7.85], [7.55, 2.595, 4.822], [1.529, 7.793, 1.436], [5.751, 0.192, 4.286], [10.15, 8.692, 8.309], [3.654, 6.528, 5.986], [4.529, 1.012, 8.107], [0.509, 2.262, 9.033], [10.504, 0.442, 1.662], [2.327, 8.487, 4.281], [2.045, 1.805, 6.506], [6.646, 9.732, 1.776], [3.123, 10.618, 3.677], [6.974, 2.304, 9.165], [7.972, 4.913, 2.674]], "Sr": [[6.539, 8.202, 4.594], [10.112, 3.825, 0.095], [0.638, 3.604, 3.342], [4.216, 3.569, 4.996], [7.798, 7.938, 10.78], [3.778, 9.128, 9.368], [8.316, 10.985, 6.753], [4.668, 6.459, 2.255], [0.574, 5.054, 7.105]]}}, "structure_relaxed_by_dft": {"cubic_cell_side_angstrom": 11.278, "positions_angstrom": {"O": [[2.68, 11.194, 2.268], [6.398, 3.249, 10.301], [2.433, 7.617, 5.652], [2.781, 11.156, 10.906], [8.688, 9.082, 8.895], [1.875, 10.035, 8.476], [6.968, 10.441, 0.35], [9.295, 0.372, 0.496], [6.82, 3.681, 5.861], [1.95, 2.612, 5.087], [4.057, 0.352, 4.36], [3.897, 1.674, 9.379], [11.159, 5.715, 4.712], [6.164, 1.779, 4.269], [6.239, 10.554, 5.445], [5.333, 3.804, 1.369], [8.589, 1.684, 5.487], [1.645, 7.576, 3.053], [1.068, 5.898, 10.108], [2.896, 5.161, 6.512], [8.698, 6.729, 4.912], [9.477, 5.52, 2.7], [8.031, 9.125, 2.387], [10.248, 8.025, 3.328], [6.254, 5.185, 7.874], [8.764, 5.184, 6.983], [4.569, 7.206, 7.161], [1.464, 2.703, 7.667], [3.518, 2.008, 0.733], [7.819, 4.284, 1.083], [7.084, 1.735, 0.993], [2.535, 6.591, 0.861], [6.843, 5.99, 2.919], [11.272, 0.759, 8.699], [5.913, 7.434, 9.366], [3.166, 3.991, 2.655], [5.993, 10.778, 2.822], [5.953, 1.805, 7.95], [10.783, 3.452, 9.121], [11.159, 8.093, 9.396], [8.708, 9.498, 4.904], [8.002, 3.179, 8.287], [1.718, 9.949, 4.392], [0.105, 7.53, 0.715], [7.962, 3.553, 3.557], [9.965, 7.416, 7.21], [4.533, 6.27, 4.695], [3.213, 4.404, 11.213], [3.774, 9.011, 3.69], [10.718, 9.892, 7.411], [4.845, 10.716, 8.203], [10.679, 1.999, 2.014], [1.226, 0.391, 6.464], [7.668, 0.998, 9.808], [0.776, 4.575, 1.078], [2.22, 9.062, 0.886], [5.741, 8.419, 1.413], [1.483, 2.174, 10.309], [7.213, 7.363, 6.924], [9.626, 6.203, 10.55], [10.083, 10.701, 2.864], [0.44, 11.058, 0.888], [3.654, 1.554, 6.787]], "Si": [[2.91, 1.476, 10.602], [6.642, 3.249, 0.623], [7.444, 4.27, 7.237], [8.683, 6.739, 6.521], [1.968, 10.651, 0.929], [7.768, 0.55, 0.096], [5.968, 6.8, 7.922], [10.025, 6.511, 3.921], [3.717, 3.517, 1.243], [1.849, 5.259, 0.145], [9.314, 9.392, 3.448], [11.045, 6.902, 10.495], [0.727, 10.846, 7.797], [7.524, 2.589, 4.795], [1.523, 7.726, 1.439], [5.704, 0.2, 4.294], [10.095, 8.672, 8.3], [3.609, 6.484, 6.0], [4.537, 0.962, 8.044], [0.533, 2.269, 8.959], [10.452, 0.471, 1.667], [2.301, 8.419, 4.282], [2.052, 1.777, 6.429], [6.602, 9.695, 1.783], [3.082, 10.567, 3.68], [6.95, 2.282, 9.11], [7.952, 4.906, 2.656]], "Sr": [[6.486, 8.19, 4.598], [10.081, 3.772, 0.083], [0.65, 3.637, 3.324], [4.203, 3.568, 4.95], [7.761, 7.883, 10.787], [3.763, 9.053, 9.323], [8.258, 10.951, 6.765], [4.632, 6.418, 2.267], [0.519, 5.05, 7.146]]}}, "run_times": ["melt and quench on the learned potential PET-MAD-S 1.6 (with VASP's single points, to correct its pressure), 6 runs (99 to 101 atoms): 3,252 to 3,544 s each on 4 vCPUs (Intel Xeon).", "r²SCAN+rVV10 relaxation in VASP, 6 runs (99 to 101 atoms): 324 to 1,350 s each on 16 vCPUs (AMD EPYC).", "r²SCAN response to a field in VASP, 4 runs (99 to 101 atoms): 1,413 to 1,972 s each on 16 vCPUs (AMD EPYC).", "r²SCAN response to a field in VASP (again, by damped steps, as the Born charges had missed their sum rule), 3 runs (99 to 101 atoms): 1,005 to 2,810 s each on 16 vCPUs (AMD EPYC, Intel Xeon).", "r²SCAN+rVV10 force constants in VASP, 4 runs (99 to 101 atoms): 400 to 746 s each on 16 vCPUs (AMD EPYC, Intel Xeon).", "r²SCAN+rVV10 elastic constants in VASP, 6 runs (99 to 101 atoms): 628 to 1,229 s each on 16 vCPUs (AMD EPYC, Intel Xeon).", "HSE06 levels in VASP, 4 runs (99 to 101 atoms): 130 to 223 s each on 16 vCPUs (AMD EPYC).", "r²SCAN optical spectrum in VASP, 4 runs (99 to 101 atoms): 413 to 569 s each on 16 vCPUs (AMD EPYC, Intel Xeon)."]}